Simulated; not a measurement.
{"material": "Er on 6H-SiC(0001)", "family": "contacts to silicon carbide", "design": {"semiconductor": "6H-SiC", "face": "(0001)", "contact": "Er"}, "name": "Er on 6H-SiC(0001)", "semiconductor": "6H-SiC", "semiconductor_face": "(0001)", "contact": "Er", "contact_structure": "hcp", "contact_space_group": "P6_3/mmc", "spin": "none, so any magnetic order is left out", "terminating_element": null, "segregated_element": null, "method": "Periodic cells of alternating semiconductor and contact, each with two interfaces and its own orientation of the contact, which takes the strain. The learned potential PET-MAD chose each cell's endings and arrangement. Our DFT code then relaxed all but the semiconductor's middle in r²SCAN (PAW, 480 eV). A barrier joins r²SCAN's Fermi level to the bulk's HSE06 band edges through the electrostatic potential in that middle, with spin–orbit coupling in the valence edge. It is the named face's, and the interface energy is the mean of that face's and the opposite one's. The interface energy is against the bulk semiconductor and the strained contact, whose strain energy is the learned potential's, at the chemical potentials given, which are in the middle of any range that is left free, and against the pure element for any added atoms. That with no reservoir has each cell at the potentials that favour it least, of those that the two crystals allow. A relaxation has settled once its forces are under 0.12 eV/Å and the next step promises under 0.03 eV, or once they are under 0.35 eV/Å and two steps have gained under 0.03 eV.", "check_against_measurements": {"summary": "This method failed its comparison with measurements on such contacts. Against 8 published barriers of cleanly laid or reacted contacts on bare 6H-SiC, it was 0.39 eV off (root mean square), and 0.18 eV too high on average. Seven more, on oxygen-covered 3C-SiC, were 0.71 eV too low. Over all 15, the difference between two contacts was 0.51 eV off, which is worse than the 0.41 eV of predicting none, and had the right sign in only 12 of 23 pairs that differ by 0.2 eV or more. Most compounds, and interface energies, are unchecked. The calculated gaps are 0.11 to 0.14 eV under the measured ones in Hara's thesis (Kyoto University). So these values are this method's, and aren't known to be a real contact's.", "properties": {}}, "known_limit": "Where our DFT code holds a lanthanide's 4f shell in the core, it uses pslibrary's PAW files with an added f projector. That projector was set by agreement with VASP, so a repeat in VASP isn't wholly independent.", "notes": ["with one cell, the barrier is that of the arrangement found, and another search could give a different one", "on this polar face the barrier is rough, as the potential's slope in the semiconductor's middle is followed in a straight line to the face", "the 4f electrons of Er are held in the core, as for a trivalent atom", "every interface is clean and at 0 K; the search lets the outer 3 to 4 Å of each crystal mix, which for a reactive metal can take up most or all of the contact, as that may be only 11 Å thick", "the search is short and can miss the lowest arrangement, and the barriers have no image lowering or band bending", "the k-mesh is shifted to leave out the zone's centre, so states at a band's very edge aren't sampled; a negative barrier means that the Fermi level lies in the band, and its size is rough", "VASP supplied the band edges' small steps from the k-mesh to the true extrema, and the spin–orbit shift", "the learned potential was given Y in place of Er", "the search could add or remove outer atoms, so the element that meets the contact needn't be the one that usually ends this face"], "caution": "Some of these results are doubtful; see the notes after them.", "electron_barrier_eV": 1.03, "hole_barrier_eV": 1.88, "hse06_band_gap_eV": 2.91, "interface_energy_J_per_m2": 0.9, "interface_energy_with_no_reservoir_J_per_m2": 0.98, "values_are": "means over the cells", "cells_without_a_result": 0, "barrier_standard_error_eV": 0.27, "barrier_standard_error_is": "from the 0.27 eV by which such a contact's cells usually scatter", "chemical_potentials_against_the_elements_eV": {"Si": -0.36, "C": -0.36, "Er": 0.0}, "cells": [{"contact_face": "(0001)", "contact_strains_percent": [-0.9, -0.9], "area_angstrom2": 32.8, "formula": "C33Er15Si32", "electron_barrier_eV": 1.03, "hole_barrier_eV": 1.88, "interface_energy_J_per_m2": 0.9, "rough_electron_barrier_at_the_opposite_face_eV": 1.33, "depth_of_the_deepest_atom_whose_bonding_differs_from_the_bulks_angstrom": 5.1, "k_mesh": [6, 6, 1], "largest_force_eV_per_angstrom": 0.111, "relaxation_settled": true, "thickest_mixed_layer_angstrom": 0.0, "contact_atoms": 15, "contact_atoms_over_3.6_angstrom_from_the_semiconductors": 9, "structure_from_the_learned_potential": {"lattice_angstrom": [[6.153, 0.0, 0.0], [-3.077, 5.329, 0.0], [1.166, -0.923, 34.88]], "species": ["Er", "Er", "Er", "Er", "Er", "Er", "C", "C", "C", "C", "Si", "Si", "Si", "Si", "C", "C", "C", "C", "Si", "Si", "Si", "Si", "C", "C", "C", "C", "Si", "Si", "Si", "Si", "C", "C", "C", "C", "Si", "Si", "Si", "Si", "C", "C", "C", "C", "Si", "Si", "Si", "Si", "C", "C", "C", "C", "Si", "Si", "Si", "Si", "C", "C", "C", "C", "Si", "Si", "Si", "Si", "Si", "C", "C", "C", "Si", "Si", "Si", "C", "C", "Er", "Er", "Er", "Er", "Er", "Er", "Er", "Er", "Er"], "cartesian_positions_angstrom": [[4.129, 0.053, -15.403], [1.01, 1.744, -15.398], [4.032, 3.603, -15.392], [-0.037, 3.578, -12.65], [3.046, 1.791, -12.488], [-0.022, 0.011, -12.198], [1.548, 0.889, -10.448], [3.074, 3.542, -10.447], [4.604, 0.896, -10.447], [-0.001, 3.553, -10.332], [1.518, 4.43, -9.777], [0.002, 1.798, -9.779], [-1.524, 4.428, -9.777], [3.077, 1.774, -9.729], [1.545, 4.445, -7.872], [-0.001, 1.766, -7.873], [-1.548, 4.444, -7.872], [3.074, 1.776, -7.852], [1.531, 2.667, -7.239], [-0.002, 5.322, -7.239], [-1.534, 2.667, -7.24], [-0.001, -0.001, -7.237], [-0.002, -0.0, -5.342], [4.615, 2.665, -5.346], [3.075, -0.002, -5.345], [1.536, 2.665, -5.346], [1.538, 4.441, -4.721], [3.076, 1.776, -4.723], [-1.54, 4.441, -4.721], [-0.001, 1.776, -4.721], [1.538, 4.441, -2.831], [3.077, 1.776, -2.831], [-1.538, 4.441, -2.831], [0.0, 1.776, -2.831], [0.0, 3.553, -2.204], [1.538, 0.888, -2.204], [3.077, 3.553, -2.204], [4.615, 0.888, -2.204], [0.0, 3.553, -0.317], [1.538, 0.888, -0.317], [3.077, 3.553, -0.317], [4.615, 0.888, -0.317], [0.0, 0.0, 0.314], [4.615, 2.664, 0.314], [3.077, 0.0, 0.314], [1.538, 2.664, 0.314], [0.0, 0.0, 2.206], [4.615, 2.664, 2.206], [3.077, 0.0, 2.206], [1.538, 2.664, 2.206], [0.0, 3.553, 2.831], [1.538, 0.888, 2.831], [3.077, 3.553, 2.831], [4.615, 0.888, 2.831], [-0.058, 3.555, 4.691], [1.54, 0.927, 4.749], [3.125, 3.55, 4.687], [4.618, 0.851, 4.798], [1.535, 4.342, 5.264], [3.097, 1.797, 5.382], [-1.549, 4.497, 5.391], [-0.013, 1.801, 5.379], [1.554, 3.256, 7.292], [0.034, 2.025, 7.288], [-1.585, 4.607, 7.324], [3.054, 2.02, 7.298], [-1.53, 2.842, 7.999], [0.087, 0.307, 8.162], [2.858, 0.325, 8.166], [1.48, 4.711, 8.515], [-1.308, 2.677, 9.81], [1.047, 2.504, 9.986], [4.324, 0.672, 10.674], [-1.89, 4.546, 10.822], [-0.844, 2.627, 13.572], [2.148, 0.932, 13.647], [2.104, 4.389, 13.693], [1.13, 2.645, 16.588], [-1.917, 4.416, 16.525], [4.227, 0.892, 16.547]]}, "structure_relaxed_in_r2scan": {"lattice_angstrom": [[6.153, 0.0, 0.0], [-3.077, 5.329, 0.0], [1.171, -0.938, 34.386]], "species": ["Er", "Er", "Er", "Er", "Er", "Er", "C", "C", "C", "C", "Si", "Si", "Si", "Si", "C", "C", "C", "C", "Si", "Si", "Si", "Si", "C", "C", "C", "C", "Si", "Si", "Si", "Si", "C", "C", "C", "C", "Si", "Si", "Si", "Si", "C", "C", "C", "C", "Si", "Si", "Si", "Si", "C", "C", "C", "C", "Si", "Si", "Si", "Si", "C", "C", "C", "C", "Si", "Si", "Si", "Si", "Si", "C", "C", "C", "Si", "Si", "Si", "C", "C", "Er", "Er", "Er", "Er", "Er", "Er", "Er", "Er", "Er"], "cartesian_positions_angstrom": [[4.146, 0.023, -15.323], [0.995, 1.727, -15.322], [4.05, 3.605, -15.292], [-0.009, 3.561, -12.63], [3.07, 1.783, -12.461], [-0.005, 0.004, -12.119], [1.55, 0.895, -10.459], [3.071, 3.539, -10.459], [4.599, 0.9, -10.458], [-0.003, 3.554, -10.335], [1.512, 4.43, -9.778], [-0.002, 1.804, -9.778], [-1.519, 4.428, -9.778], [3.074, 1.778, -9.732], [1.544, 4.447, -7.874], [-0.002, 1.768, -7.874], [-1.549, 4.446, -7.874], [3.075, 1.778, -7.862], [1.531, 2.669, -7.244], [-0.002, 5.324, -7.244], [-1.535, 2.668, -7.244], [-0.002, 0.001, -7.238], [-0.001, 0.0, -5.342], [4.615, 2.665, -5.347], [3.076, -0.0, -5.348], [1.537, 2.666, -5.348], [1.538, 4.441, -4.721], [3.076, 1.777, -4.723], [-1.54, 4.442, -4.721], [-0.001, 1.776, -4.721], [1.538, 4.441, -2.831], [3.077, 1.776, -2.831], [-1.538, 4.441, -2.831], [0.0, 1.776, -2.831], [0.0, 3.553, -2.204], [1.538, 0.888, -2.204], [3.077, 3.553, -2.204], [4.615, 0.888, -2.204], [0.0, 3.553, -0.317], [1.538, 0.888, -0.317], [3.077, 3.553, -0.317], [4.615, 0.888, -0.317], [0.0, 0.0, 0.314], [4.615, 2.664, 0.314], [3.077, 0.0, 0.314], [1.538, 2.664, 0.314], [0.0, 0.0, 2.206], [4.615, 2.664, 2.206], [3.077, 0.0, 2.206], [1.538, 2.664, 2.206], [0.0, 3.553, 2.831], [1.538, 0.888, 2.831], [3.077, 3.553, 2.831], [4.615, 0.888, 2.831], [-0.055, 3.557, 4.688], [1.54, 0.929, 4.746], [3.124, 3.552, 4.684], [4.617, 0.858, 4.789], [1.537, 4.349, 5.263], [3.098, 1.8, 5.387], [-1.551, 4.497, 5.392], [-0.015, 1.803, 5.38], [1.549, 3.26, 7.31], [0.021, 2.021, 7.273], [-1.59, 4.61, 7.326], [3.052, 2.017, 7.301], [-1.526, 2.842, 7.99], [0.078, 0.323, 8.187], [2.838, 0.326, 8.207], [1.485, 4.687, 8.546], [-1.259, 2.676, 9.81], [1.052, 2.485, 9.978], [4.358, 0.656, 10.605], [-1.864, 4.602, 10.658], [-0.832, 2.634, 13.392], [2.127, 0.883, 13.592], [2.128, 4.386, 13.596], [1.108, 2.631, 16.362], [-1.92, 4.375, 16.281], [4.237, 0.88, 16.337]]}}], "notes_on_the_results": {"notes": ["the search could add or remove atoms at the chemical potentials given, as if from a reservoir, and the interface energy includes what that gained; had the two crystals been their only source, with pure elements left over, the same cells would give 0.98 J/m², or less if those elements reacted in turn", "the learned potential has this contact's own cell up to 4% from r²SCAN's, so its choice of cells, and the strain energy that the interface energy rests on, are less sure"]}, "run_times": ["structure search with the learned potential PET-MAD (80 atoms): 421 s on 16 vCPUs (AMD EPYC).", "r²SCAN relaxation in our DFT code (80 atoms): 130 s on 16 vCPUs (AMD EPYC).", "r²SCAN single point in our DFT code (80 atoms): 276 s on 16 vCPUs (Intel Xeon)."]}